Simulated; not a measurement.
{"formula": "Cu2InSeS2", "space_group": "Cc", "property": "relaxed structure and formation energy", "method": {"name": "r²SCAN", "program": "dft", "known_error": "On compounds other than oxides and halides in our tests, it missed measured formation enthalpies by 0.06 eV per atom and volumes by 1.6% on average. Its competing phases and elements may have used any of our builds. Put on one zero, their energies agreed within 0.13 meV per atom in nine of ten, but about one magnetic run in fifty ended in another state."}, "notes": ["A learned potential took the relaxation's first steps, and DFT finished it. No distortion of lower symmetry was looked for, except any that an order of spins or orbitals brings, so the crystal may be unstable against one.", "The hull is built from a list of measured and predicted phases of these elements, in the same method. Most of those were relaxed by a learned potential and then loosely by DFT, which in a few left the potential's cell as it was.", "In our tests the cohesive energies of 22 transition metals missed by 0.4 eV per atom on average, and a compound carries its elements' errors in proportion.", "The states at the Fermi level are averaged over about 0.1 eV.", "A label such as Cu1 counts that element's sites, in the structure's order."], "values": {"formation_energy_eV_per_atom": -0.501, "energy_above_hull_meV_per_atom": 5, "cohesive_energy_eV_per_atom": 3.61, "band_gap_eV": 0.0, "states_at_fermi_level_per_eV_per_atom": 0.48, "unenhanced_sommerfeld_coefficient_mJ_per_K2_per_mol_of_atoms": 1.14, "density_g_per_cm3": 5.13, "volume_Å3_per_atom": 20.77, "magnetic_order": "none", "dimensions_of_bonding": 3, "is_polar": true, "nearest_neighbours_Å": {"Cu–S": 2.27, "Cu–Se": 2.44, "In–S": 2.47}, "neighbours": {"Cu1": "3 S at 2.27 Å and 1 Se at 2.46 Å [CuS₃Se tetrahedron, angles 100 to 117°]", "Cu2": "3 S at 2.28 Å and 1 Se at 2.44 Å [CuS₃Se tetrahedron, angles 104 to 118°]", "In": "2 S at 2.47 Å and 2 Se at 2.60 and 2.62 Å [InS₂Se₂ tetrahedron, angles 101 to 116°]", "Se": "2 Cu at 2.44 and 2.46 Å and 2 In at 2.60 and 2.62 Å", "S1": "3 Cu (1 at 2.27 and 2 at 2.28 Å) and 1 In at 2.47 Å", "S2": "3 Cu (2 at 2.27 and 1 at 2.28 Å) and 1 In at 2.47 Å"}, "shortest_distances_of_other_pairs_Å": {"Cu–In": 3.66, "Cu–Cu": 3.7}, "lowest_mixture_of_other_formulas": [{"formula": "Cu2InS3", "space_group": "Fdd2", "share_of_atoms": 0.667, "formation_energy_eV_per_atom": -0.535, "structure_is_from": "Alexandria"}, {"formula": "Cu2InSe3", "space_group": "Cc", "share_of_atoms": 0.333, "formation_energy_eV_per_atom": -0.449, "structure_is_from": "OQMD"}], "energy_above_that_mixture_meV_per_atom": 5}, "structure": {"cell": {"a": 6.768, "b": 11.642, "c": 6.7, "beta": 109.25}, "sites": [["Cu", "4a", 0, 0.08, 0], ["Cu", "4a", 0.0382, 0.2371, 0.504], ["In", "4a", 0.0371, 0.4038, 0.0251], ["Se", "4a", 0.3832, 0.0958, 0.115], ["S", "4a", 0.3897, 0.2669, 0.6448], ["S", "4a", 0.4232, 0.417, 0.1442]], "relaxed_in": "r²SCAN", "before_relaxation": {"source": "a calculated one from the Open Quantum Materials Database", "space_group": "Cc", "cell": {"a": 6.81, "b": 11.704, "c": 6.724, "beta": 109.42}, "sites": [["Cu", "4a", 0, 0.0801, 0], ["Cu", "4a", 0.0355, 0.2387, 0.5017], ["In", "4a", 0.0397, 0.4032, 0.026], ["Se", "4a", 0.3825, 0.095, 0.1136], ["S", "4a", 0.3879, 0.2671, 0.6424], ["S", "4a", 0.4255, 0.4164, 0.1434]]}}, "notes_on_the_results": {"notes": ["Through its 1 Se and 3 S, each Cu shares corners with 7 Cu (Cu–S/Se–Cu 109 to 119°) and 5 In. Through its 2 Se and 2 S, In shares corners with 10 Cu and 2 In (In–Se–In 101°).", "The formation energy is relative to fcc Cu, tetragonal In, trigonal Se and orthorhombic S₈.", "No lower state came from starting with parallel or opposed spins."]}, "run_times": {"relaxation_and_ground_state": ["The learned potential PET-MAD, first guess at the structure, which DFT may not use (12 atoms): 13 s on 4 vCPUs (AMD EPYC).", "r²SCAN single point, 3 runs (12 atoms): from 22 s (135 k-points, light settings) to 27 s (36 k-points, spin-polarised) on 4 vCPUs (AMD EPYC), summing to 75 s.", "r²SCAN single point, 9 runs: from 13 s (12 atoms, 135 k-points, spin-polarised, light settings) to 26 s (24 atoms, 80 k-points, spin-polarised, light settings) on 16 vCPUs (AMD EPYC), summing to 3.0 min.", "r²SCAN relaxation (12 atoms, 180 k-points, 4 steps): 23 s on 16 vCPUs (AMD EPYC).", "r²SCAN single point with band energies (12 atoms, 192 k-points, bands at 282 k-points): 46 s on 16 vCPUs (Intel Xeon).", "Together these used 72 vCPU-minutes."]}}